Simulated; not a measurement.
{"series": "Ions by the loss of Me from MMe(acac), in the gas", "what_changes": "the central atom, M", "about": "These values are gathered from the members' own records, and the series may have further members that aren't given here. A pair of members is compared in the methods that have both. The methods disagree on it if two put it in opposite orders, each by more than any stated margin, and it's otherwise too close to tell if one is within that margin. Signs are counted likewise. A percentage is null where the mean size is within the margin. Agreement between methods doesn't show that they're right.", "quantities": [{"quantity": "the threshold at 0 K of dissociative attachment, with the electron on what is lost, in eV", "methods_and_checks": ["A threshold is the least energy that an electron has to bring for the parts at rest, with no barrier or resonance calculated, and a negative one means that the step gives out energy. Single points in PySCF, in a triple-zeta basis with diffuse functions (quadruple zeta for CCSD(T)), on ωB97X-D3(BJ) structures, with a shared spin–orbit shift and, unless the value is vertical, zero-point energy. A member may never have been made. Each ion has the lowest form that any start reached. Other isomers weren't searched for, and may lie lower. Thresholds of attachment aren't checked against measurements."], "members": [{"member": "e⁻ + AlMe(acac) → Al(acac) + CH3⁻", "ωB97M-V": 1.71, "PBE0-D3(BJ)": 2.07, "r²SCAN-D4": 2.17, "B2GP-PLYP-D3(BJ)": 1.94, "CCSD(T)": 1.84}, {"member": "e⁻ + InMe(acac) → In(acac) + CH3⁻", "ωB97M-V": 0.7, "PBE0-D3(BJ)": 0.81, "r²SCAN-D4": 0.83, "B2GP-PLYP-D3(BJ)": 0.66}], "agreement": {"margin": 0.05, "all methods": {"on_each_member's_sign": {"agree": 2, "disagree": 0}, "on_each_pair's_order": {"agree": 1, "disagree": 0}}, "PBE0-D3(BJ) against ωB97M-V": {"on_each_member's_sign": {"agree": 2, "disagree": 0}, "on_each_pair's_order": {"agree": 1, "disagree": 0}, "mean_difference": 0.235, "mean_absolute_difference_as_percent_of_the_mean_size": 19.5, "mean_absolute_difference_in_changes_between_members_as_percent_of_their_mean_size": 24.8}, "r²SCAN-D4 against ωB97M-V": {"on_each_member's_sign": {"agree": 2, "disagree": 0}, "on_each_pair's_order": {"agree": 1, "disagree": 0}, "mean_difference": 0.295, "mean_absolute_difference_as_percent_of_the_mean_size": 24.5, "mean_absolute_difference_in_changes_between_members_as_percent_of_their_mean_size": 32.7}, "B2GP-PLYP-D3(BJ) against ωB97M-V": {"on_each_member's_sign": {"agree": 2, "disagree": 0}, "on_each_pair's_order": {"agree": 1, "disagree": 0}, "mean_difference": 0.095, "mean_absolute_difference_as_percent_of_the_mean_size": 11.2, "mean_absolute_difference_in_changes_between_members_as_percent_of_their_mean_size": 26.7}}}, {"quantity": "the threshold at 0 K of dissociative ionisation, in eV", "methods_and_checks": ["A threshold is the least energy that an electron has to bring for the parts at rest, with no barrier or resonance calculated, and a negative one means that the step gives out energy. Single points in PySCF, in a triple-zeta basis with diffuse functions (quadruple zeta for CCSD(T)), on ωB97X-D3(BJ) structures, with a shared spin–orbit shift and, unless the value is vertical, zero-point energy. A member may never have been made. Each ion has the lowest form that any start reached. Other isomers weren't searched for, and may lie lower. The check that follows covers only the members that are marked as within it. On 16 measured thresholds of dissociative ionisation (of halomethanes, three hydrides and three carbonyls), ωB97M-V is off by a mean of 0.25 eV (2.1%), which passes the limit of 3% that was set beforehand, as do its trends."], "members": [{"member": "e⁻ + AlMe(acac) → Al(acac)⁺ + CH3 + 2 e⁻", "ωB97M-V": 8.66, "PBE0-D3(BJ)": 8.66, "r²SCAN-D4": 8.55, "B2GP-PLYP-D3(BJ)": 8.57, "CCSD(T)": 8.71}, {"member": "e⁻ + InMe(acac) → In(acac)⁺ + CH3 + 2 e⁻", "ωB97M-V": 8.57, "PBE0-D3(BJ)": 8.52, "r²SCAN-D4": 8.57, "B2GP-PLYP-D3(BJ)": 8.47}], "agreement": {"margin": 0.05, "all methods": {"on_each_member's_sign": {"agree": 2, "disagree": 0}, "on_each_pair's_order": {"agree": 0, "disagree": 0, "too_close_to_tell": 1}}, "PBE0-D3(BJ) against ωB97M-V": {"on_each_member's_sign": {"agree": 2, "disagree": 0}, "on_each_pair's_order": {"agree": 1, "disagree": 0}, "mean_difference": -0.025, "mean_absolute_difference_as_percent_of_the_mean_size": 0.3, "mean_absolute_difference_in_changes_between_members_as_percent_of_their_mean_size": 55.6}, "r²SCAN-D4 against ωB97M-V": {"on_each_member's_sign": {"agree": 2, "disagree": 0}, "on_each_pair's_order": {"agree": 0, "disagree": 0, "too_close_to_tell": 1}, "mean_difference": -0.055, "mean_absolute_difference_as_percent_of_the_mean_size": 0.6, "mean_absolute_difference_in_changes_between_members_as_percent_of_their_mean_size": 122.2}, "B2GP-PLYP-D3(BJ) against ωB97M-V": {"on_each_member's_sign": {"agree": 2, "disagree": 0}, "on_each_pair's_order": {"agree": 1, "disagree": 0}, "mean_difference": -0.095, "mean_absolute_difference_as_percent_of_the_mean_size": 1.1, "mean_absolute_difference_in_changes_between_members_as_percent_of_their_mean_size": 11.1}}}, {"quantity": "the threshold at 0 K of dissociative attachment, with the electron on what remains, in eV", "methods_and_checks": ["A threshold is the least energy that an electron has to bring for the parts at rest, with no barrier or resonance calculated, and a negative one means that the step gives out energy. Single points in PySCF, in a triple-zeta basis with diffuse functions (quadruple zeta for CCSD(T)), on ωB97X-D3(BJ) structures, with a shared spin–orbit shift and, unless the value is vertical, zero-point energy. A member may never have been made. Each ion has the lowest form that any start reached. Other isomers weren't searched for, and may lie lower. Thresholds of attachment aren't checked against measurements."], "members": [{"member": "e⁻ + AlMe(acac) → Al(acac)⁻ + CH3", "ωB97M-V": 1.17, "PBE0-D3(BJ)": 1.26, "r²SCAN-D4": 1.21, "B2GP-PLYP-D3(BJ)": 1.31, "CCSD(T)": 1.16}, {"member": "e⁻ + InMe(acac) → In(acac)⁻ + CH3", "ωB97M-V": 0.76, "PBE0-D3(BJ)": 0.65, "r²SCAN-D4": 0.53, "B2GP-PLYP-D3(BJ)": 0.68}], "agreement": {"margin": 0.05, "all methods": {"on_each_member's_sign": {"agree": 2, "disagree": 0}, "on_each_pair's_order": {"agree": 1, "disagree": 0}}, "PBE0-D3(BJ) against ωB97M-V": {"on_each_member's_sign": {"agree": 2, "disagree": 0}, "on_each_pair's_order": {"agree": 1, "disagree": 0}, "mean_difference": -0.01, "mean_absolute_difference_as_percent_of_the_mean_size": 10.4, "mean_absolute_difference_in_changes_between_members_as_percent_of_their_mean_size": 48.8}, "r²SCAN-D4 against ωB97M-V": {"on_each_member's_sign": {"agree": 2, "disagree": 0}, "on_each_pair's_order": {"agree": 1, "disagree": 0}, "mean_difference": -0.095, "mean_absolute_difference_as_percent_of_the_mean_size": 14.0, "mean_absolute_difference_in_changes_between_members_as_percent_of_their_mean_size": 65.9}, "B2GP-PLYP-D3(BJ) against ωB97M-V": {"on_each_member's_sign": {"agree": 2, "disagree": 0}, "on_each_pair's_order": {"agree": 1, "disagree": 0}, "mean_difference": 0.03, "mean_absolute_difference_as_percent_of_the_mean_size": 11.4, "mean_absolute_difference_in_changes_between_members_as_percent_of_their_mean_size": 53.7}}}]}